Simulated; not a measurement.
{"formula": "YCo2BP", "space_group": "I4mm", "property": "Bader charges", "method": {"name": "r²SCAN, with Bader's analysis of the density", "program": "our DFT code", "known_error": "In our tests on over 100 crystals, our DFT code's and VASP's mean charges of an element differed by 0.01 e in the median, and by about 0.3 e at most, in perchlorates, where our DFT code's match a calculation with all the electrons."}, "notes": ["A Bader charge is not an oxidation state: in a salt it's usually smaller, and in an alloy it also counts how the atoms share the space.", "Our own script averages the atoms' charges, and gives any maximum of the density on a bond between two like atoms of a non-metal or metalloid to those atoms.", "Electrons between the atoms, as in an electride, count as an atom's unless the density has a maximum there.", "The remaining notes are on the crystal's structure and ground state.", "r²SCAN puts the magnetic metals Cr, Fe and Co too low in energy beside many of their compounds, so one that has been made can seem unstable, most of all where that element is among its competing phases."], "structure": {"cell": {"a": 3.617, "c": 9.741}, "sites": [["Y", "2a", 0, 0, 0], ["Co", "4b", 0, 0.5, 0.2365], ["B", "2a", 0, 0, 0.6431], ["P", "2a", 0, 0, 0.3633]], "relaxed_in": "r²SCAN", "starting_structure": "a calculated one from the Open Quantum Materials Database"}, "values": {"mean_charges_e": {"Y": 1.73, "Co": -0.12, "B": -0.54, "P": -0.96}, "mean_basin_volumes_Å3": {"Y": 13.7, "Co": 11.3, "B": 10.4, "P": 16.9}}, "ground_state": {"method": "r²SCAN", "program": "our DFT code", "energy_above_hull_meV_per_atom": 100, "magnetic_order": "none"}, "run_times": {"this_property": ["Our DFT code, r²SCAN single point with Bader charges (5 atoms, 1,600 k-points): 17 s on 4 vCPUs (AMD EPYC)."]}}